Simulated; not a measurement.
{"formula": "BaRhBiSb", "space_group": "Cmcm", "property": "relaxed structure and formation energy", "method": {"name": "r²SCAN+rVV10", "program": "dft"}, "notes": ["A learned potential took the relaxation's first steps, and DFT finished it. No distortion of lower symmetry was looked for, except any that an order of spins or orbitals brings, so the crystal may be unstable against one.", "The values with spin–orbit coupling rest on a further run, with no atom moved. All the others leave it out. In our tests on four compounds of Pb, formation energies lay 0.12 eV per atom below measured enthalpies on average without the coupling, and 0.03 below with it.", "The hull is built from a list of measured and predicted phases of these elements, in the same method. Most of those were relaxed by a learned potential and then loosely by DFT, which in a few left the potential's cell as it was.", "In our tests the cohesive energies of 22 transition metals missed by 0.4 eV per atom on average, and a compound carries its elements' errors in proportion.", "Without spin–orbit coupling, which lowers free atoms of Tl, Pb, Bi and Po, the cohesive energy is too high.", "The states at the Fermi level are averaged over about 0.1 eV.", "The formation energy is relative to bcc Ba, fcc Rh, rhombohedral Bi and rhombohedral Sb.", "Our list of phases has no other structure of this formula, so none was compared."], "values": {"formation_energy_eV_per_atom": -0.755, "energy_above_hull_meV_per_atom": 69, "cohesive_energy_eV_per_atom": 4.1, "band_gap_eV": 0.0, "states_at_fermi_level_per_eV_per_atom": 0.47, "unenhanced_sommerfeld_coefficient_mJ_per_K2_per_mol_of_atoms": 1.1, "density_g_per_cm3": 8.37, "volume_Å3_per_atom": 28.32, "magnetic_order": "none", "formation_energy_with_spin_orbit_eV_per_atom": -0.733, "band_gap_with_spin_orbit_eV": 0.0, "states_at_fermi_level_with_spin_orbit_per_eV_per_atom": 0.53, "dimensions_of_bonding": 3, "is_polar": false, "nearest_neighbours_Å": {"Rh–Sb": 2.55, "Rh–Bi": 2.76, "Ba–Sb": 3.65}, "neighbours": {"Ba": "6 Sb (4 at 3.65 and 2 at 3.75 Å), 4 Bi (2 at 3.65 and 2 at 3.68 Å) and 4 Rh at 3.77 Å", "Rh": "1 Sb at 2.55 Å, 4 Bi (2 at 2.76 and 2 at 2.77 Å) and 4 Ba at 3.77 Å", "Bi": "4 Rh (2 at 2.76 and 2 at 2.77 Å), 4 Bi at 3.48 Å and 4 Ba (2 at 3.65 and 2 at 3.68 Å)", "Sb": "1 Rh at 2.55 Å, 2 Sb at 3.01 Å and 6 Ba (4 at 3.65 and 2 at 3.75 Å)"}, "lowest_mixture_of_other_formulas": [{"formula": "Ba2Bi3", "space_group": "Immm", "share_of_atoms": 0.417, "formation_energy_eV_per_atom": -0.952, "structure_is_from": "the Materials Project"}, {"formula": "BaRh2Sb2", "space_group": "C2/c", "share_of_atoms": 0.417, "formation_energy_eV_per_atom": -0.811, "structure_is_from": "our own calculations"}, {"formula": "RhSb", "space_group": "Pnma", "share_of_atoms": 0.167, "formation_energy_eV_per_atom": -0.535, "structure_is_from": "the Materials Project"}], "energy_above_that_mixture_meV_per_atom": 69}, "structure": {"cell": {"a": 4.91, "b": 18.751, "c": 4.921}, "sites": [["Ba", "4c", 0, 0.1049, 0.25], ["Rh", "4c", 0, 0.3176, 0.25], ["Bi", "4c", 0, 0.7492, 0.25], ["Sb", "4c", 0, 0.4539, 0.25]], "relaxed_in": "r²SCAN+rVV10", "before_relaxation": {"source": "a calculated one from the Open Quantum Materials Database", "space_group": "Cmcm", "cell": {"a": 4.93, "b": 18.997, "c": 4.963}, "sites": [["Ba", "4c", 0, 0.1042, 0.25], ["Rh", "4c", 0, 0.3189, 0.25], ["Bi", "4c", 0, 0.7493, 0.25], ["Sb", "4c", 0, 0.4542, 0.25]]}}, "notes_on_the_results": {"notes": ["No lower state came from starting with parallel or opposed spins."], "on_the_method": {"known_error": "On compounds with a large volume per atom in our tests, it missed measured formation enthalpies by 0.06 eV per atom and volumes by 1.7% on average. Its competing phases and elements may have used any of our builds. Put on one zero, their energies agreed within 0.13 meV per atom in nine of ten, but about one magnetic run in fifty ended in another state."}}, "run_times": {"relaxation_and_ground_state": ["The learned potential PET-MAD, first guess at the structure, which DFT may not use (8 atoms): 8 s on 4 vCPUs (AMD EPYC).", "r²SCAN+rVV10 single point, 5 runs (8 atoms): from 13 s (48 k-points, spin-polarised) to 22 s (160 k-points, light settings) on 4 vCPUs (Intel Xeon), summing to 86 s.", "r²SCAN+rVV10 single point, 8 runs: from 4 s (8 atoms, 189 k-points, spin-polarised, light settings) to 43 s (16 atoms, 96 k-points, spin-polarised, light settings) on 16 vCPUs, summing to 2.1 min.", "r²SCAN+rVV10 relaxation, 2 runs (8 atoms): 16 s (160 k-points, 6 steps) and 20 s (400 k-points, 5 steps) on 16 vCPUs (Intel Xeon).", "r²SCAN+rVV10 single point with band energies (8 atoms, 216 k-points, bands at 202 k-points): 14 s on 16 vCPUs (Intel Xeon).", "r²SCAN+rVV10 single point with density of states (8 atoms, 72 k-points, 576-point k-mesh for the density of states): 12 s on 16 vCPUs (Intel Xeon).", "r²SCAN+rVV10+SOC single point with density of states (8 atoms, 72 k-points, 576-point k-mesh for the density of states): 38 s on 16 vCPUs (Intel Xeon).", "Together these used 66 vCPU-minutes."]}}